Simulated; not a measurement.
{"formula": "RbHgFe2Cl8", "space_group": "C2/m", "property": "Bader charges", "method": {"name": "r²SCAN+U+rVV10 (U = 2.5 eV on Fe), with Bader's analysis of the density", "program": "our DFT code", "known_error": "In our tests on over 100 crystals, our DFT code's and VASP's mean charges of an element differed by 0.01 e in the median, and by about 0.3 e at most, in perchlorates, where our DFT code's match a calculation with all the electrons."}, "notes": ["A Bader charge is not an oxidation state: in a salt it's usually smaller, and in an alloy it also counts how the atoms share the space.", "Our own script averages the atoms' charges, and gives any maximum of the density on a bond between two like atoms of a non-metal or metalloid to those atoms.", "The values leave out spin–orbit coupling.", "The remaining notes are on the crystal's structure and ground state.", "In our tests on five chlorides and bromides, the gap in r²SCAN with a U was up to 1.5 eV too narrow.", "r²SCAN+U+rVV10 can choose the wrong magnetic order, or give one to a crystal that really has none."], "caution": "The crystal's structure or ground state is in some doubt; see the notes after the results.", "values": {"mean_charges_e": {"Rb": 0.89, "Hg": 0.67, "Fe": 1.59, "Cl": -0.59}, "mean_basin_volumes_Å3": {"Rb": 28.7, "Hg": 27.2, "Fe": 11.2, "Cl": 31.9}}, "structure": {"cell": {"a": 12.677, "b": 6.967, "c": 8.008, "beta": 108.81}, "sites": [["Rb", "2a", 0, 0, 0], ["Hg", "2d", 0, 0.5, 0.5], ["Fe", "4i", 0.2128, 0, 0.6881], ["Cl", "4i", 0.1623, 0, 0.3994], ["Cl", "4i", 0.3964, 0, 0.7953], ["Cl", "8j", 0.1388, 0.2532, 0.7766]], "relaxed_in": "r²SCAN+U+rVV10 (U = 2.5 eV on Fe)", "starting_structure": "a calculated one from the Alexandria database"}, "ground_state": {"method": "r²SCAN+U+rVV10", "program": "our DFT code", "energy_above_hull_meV_per_atom": 114, "magnetic_order": "ferromagnetic", "kind_of_order_is_decided_in_this_method": false}, "notes_on_the_results": {"notes": ["The remaining notes are on the crystal's structure and ground state.", "The crystal's relaxation moved far from the starting structure.", "The magnetic order is undecided, since the lowest states are too close to rank with confidence.", "The gap depends on the order: in r²SCAN+U+rVV10 and on the same k-points, another state, with opposed spins and no net moment, has a gap that is 0.18 eV wider."]}, "run_times": {"this_property": ["Our DFT code, r²SCAN+U+rVV10 single point with Bader charges (12 atoms, 144 k-points, spin-polarised): 55 s on 16 vCPUs (Intel Xeon)."]}}